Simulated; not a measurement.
{"formula": "K2HfH6", "space_group": "P-62m", "property": "point defect", "of": {"defect": "Sr on K's site"}, "method": {"name": "DD-RSH-CAM supercell at one k-point, with the atoms held where r²SCAN left them after a search in PBEsol, and corrected for its size", "program": "VASP 6.6.1, with our DFT code for the band gap and the permittivities, and pydefect 0.10.1 for the correction", "known_error": "Seventeen donors' levels were 0.19 eV from measured ones on average, but the six deeper than 0.1 eV were 0.4 off and the worst 1.7."}, "notes": ["Charges from +1 to −1 were calculated, in a supercell of 81 atoms whose images lie 9.8 Å apart. There, at one mean-value k-point, away from Γ, VASP relaxed twelve defect structures with PBEsol, and then, with r²SCAN, the best at each charge that the defect held. A relaxation stops, often at its first step in the second functional, once it is predicted to gain under 4 meV more in the first or 8 meV in the second, and that gain is counted. One that runs out of steps may have up to 50 meV left. The size correction (after Kumagai and Oba) uses a static permittivity of 5.9 to 8.9 by axis.", "The remaining notes are on the crystal's structure and ground state.", "The gap in r²SCAN is typically 20 to 30% too narrow, by our tests."], "caution": "Some of these results are doubtful; see the notes after them.", "values": {"stable_charges": null, "transition_levels": null}, "structure": {"cell": {"a": 6.318, "c": 3.257}, "sites": [["K", "2c", "1/3", "2/3", 0], ["Hf", "1b", 0, 0, 0.5], ["H", "3f", 0.1972, 0, 0], ["H", "3g", 0.6916, 0, 0.5]], "relaxed_in": "r²SCAN", "starting_structure": "a guess, made by putting other elements into another crystal's structure, and relaxing or resizing it with learned potentials"}, "ground_state": {"method": "r²SCAN", "program": "our DFT code", "energy_above_hull_meV_per_atom": 0, "magnetic_order": "none"}, "notes_on_the_results": {"notes": ["VASP then ran DD-RSH-CAM on three of the defect's structures and on the perfect cell, with the atoms held. Those are the states that were stable in r²SCAN or might become so, and the hybrid hasn't tested any other charge. The valence-band top is the perfect cell's highest level, moved by r²SCAN's step from its k-point to the true top, and the gap of 6.1 eV is DD-RSH-CAM's by our DFT code. These values leave out spin–orbit coupling, which narrows the ground state's gap by 0.10 eV. DD-RSH-CAM's share of exact exchange falls from 100% at short range to 28% at long range, which is the inverse of the crystal's electronic permittivity, and is half way between at 0.4 Å. Where a band edge is made of d levels whose shell isn't full, DD-RSH-CAM's gap can be far too wide: by 1 to 3 eV in the monoxides from MnO to NiO (Liu et al., 2020, J. Phys.: Condens. Matter 32, 015502). In our tests it is 0.7 eV too wide in TiO₂, whose shell is empty, and in LiCoO₂, whose cobalt has no moment, it is 6.5 eV where HSE06 gives 4.2.", "Its levels in DD-RSH-CAM aren't settled, since at a charge of 0 a carrier has a wide orbital, which in so small a cell gains up to 0.5 eV too much by exchange with itself.", "Counting from the valence-band top, the study from r²SCAN's energies, in HSE06's gap of 4.9 eV, has (+1/0) at 3.94 eV. That puts (+1/0) 0.95 eV below HSE06's conduction-band bottom. That study's energy at a charge of 0 isn't plain r²SCAN's, whose self-interaction tends to spread a carrier. The trapped electron's energy is taken from its orbital, as calculated in the same structure without that carrier. Not all of that study's levels are settled.", "These further numbers aren't settled. By DD-RSH-CAM's own states, at +1 and 0, (+1/0) lies 1.07 eV below the conduction-band bottom. The energy of so spread an electron depends on the cell. At its one k-point, the perfect crystal's lowest empty level lies 0.02 eV above the conduction-band bottom, and the electron gains up to 0.50 eV by exchange with itself."]}, "run_times": {"this_property": ["Our DFT code, r²SCAN DFPT permittivity and Born charges with their ground state (9 atoms, 112 k-points, further k-points of its own for the field's response): 22 s on 4 vCPUs (Intel Xeon).", "Our DFT code, RPA@r²SCAN dielectric matrix at one q-point with its ground state (9 atoms, 12 k-points, 1,010 empty bands, 150 eV screening cutoff): 19 s on 16 vCPUs (Intel Xeon).", "Our DFT code, DD-RSH-CAM single point (9 atoms, 54 k-points): 23 s on 16 vCPUs (Intel Xeon).", "Our DFT code, DD-RSH-CAM's screened stand-in single point with band energies (9 atoms, 54 k-points, bands at 4 k-points): 19 s on 16 vCPUs (Intel Xeon).", "Our DFT code, r²SCAN single point (9 atoms, 112 k-points): 7 s on 4 vCPUs (Intel Xeon).", "Our DFT code, HSE06 single point with band energies (9 atoms, 54 k-points, bands at 4 k-points): 17 s on 16 vCPUs (Intel Xeon).", "Our DFT code, r²SCAN single point with band energies (9 atoms, 225 k-points, bands at 4 k-points): 13 s on 4 vCPUs (Intel Xeon).", "Our DFT code, r²SCAN DFPT Γ-point phonons, permittivity and Born charges with their ground state (9 atoms, 112 k-points, further k-points of its own for the field's response): 12 s on 16 vCPUs (Intel Xeon).", "pydefect, finite-size charge corrections, 19 runs: 2 to 3 s each on 4 vCPUs, summing to 45 s.", "Its runs, timed or not, include those on the perfect crystal, and the semilocal search for the defect's structures."]}}